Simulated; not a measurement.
{"formula": "ScNbO4", "space_group": "C2/m", "property": "electronic permittivity and Born charges", "method": {"name": "HSE06 perturbation theory, with the ions held, on the structure from r²SCAN", "program": "dft", "known_error": "In our tests of HSE06 on 19 crystals without moments, the electronic permittivity was typically 2% from the measured one, and at worst 35% too low."}, "notes": ["The indices and the reflectance, at normal incidence, hold well below the gap and above the vibrations, and the polarisability is by Clausius and Mossotti's relation. A single permittivity is a mean over directions, and the single index and the reflectance follow from the mean electronic permittivity. The principal indices are listed lowest first, and the birefringence is their spread.", "Tensors have x along a and y in the plane of a and b, and a Born tensor is that of the atom at its site's listed position, with a row for each direction of the field. An element's sites are numbered in the structure's order.", "The structure's stability wasn't tested in HSE06.", "The remaining notes are on the crystal's structure and ground state.", "In a wide-gap oxide of Ti, V, Nb, Ta, Mo or W, the gap in r²SCAN is typically 0 to 15% below the measured edge of absorption, by our tests."], "structure": {"cell": {"a": 12.87, "b": 3.901, "c": 6.855, "beta": 107.11}, "sites": [["Sc", "4i", 0.1982, 0, 0.3022], ["Nb", "4i", 0.1015, 0, 0.7195], ["O", "4i", 0.0517, 0, 0.3658], ["O", "4i", 0.1358, 0, 0.9945], ["O", "4i", 0.25, 0, 0.6445], ["O", "4i", 0.3698, 0, 0.3013]], "relaxed_in": "r²SCAN", "starting_structure": "a calculated one from the Open Quantum Materials Database"}, "values": {"electronic_permittivity": 3.98, "refractive_index": 1.99, "principal_refractive_indices": [1.937, 2.012, 2.033], "birefringence": 0.096, "reflectance_below_the_gap": 0.11, "electronic_polarisability_Å3_per_formula_unit": 9.78, "electronic_permittivity_tensor": [[3.83, 0, 0.13], [0, 4.13, 0], [0.13, 0, 3.97]], "born_charges_e": [{"site": "Sc", "mean": 4.16, "tensor": [[4.34, 0, -0.38], [0, 3.64, 0], [0.02, 0, 4.51]]}, {"site": "Nb", "mean": 6.13, "tensor": [[5.34, 0, 0.89], [0, 7.21, 0], [0.45, 0, 5.85]]}, {"site": "O1", "mean": -2.54, "tensor": [[-4.28, 0, -0.63], [0, -1.05, 0], [-0.69, 0, -2.28]]}, {"site": "O2", "mean": -2.35, "tensor": [[-0.9, 0, -0.23], [0, -1.1, 0], [-0.04, 0, -5.06]]}, {"site": "O3", "mean": -2.59, "tensor": [[-2.63, 0, 0.36], [0, -3.13, 0], [0.24, 0, -2.0]]}, {"site": "O4", "mean": -2.82, "tensor": [[-1.87, 0, -0.01], [0, -5.56, 0], [0.02, 0, -1.02]]}]}, "ground_state": {"method": "r²SCAN", "program": "dft", "energy_above_hull_meV_per_atom": 21, "magnetic_order": "none"}, "notes_on_the_results": {"notes": ["The remaining notes are on the crystal's structure and ground state.", "The crystal lies 21 meV per atom above another structure of this formula, one from the Materials Project in space group P2/c."]}, "run_times": {"this_property": ["HSE06 single point (12 atoms, 16 k-points): 9 s on 16 vCPUs (AMD EPYC).", "HSE06 DFPT permittivity and Born charges with their ground state (12 atoms, 16 k-points, further k-points of its own for the field's response): 43 s on 16 vCPUs (AMD EPYC).", "Together these used 14 vCPU-minutes."]}}